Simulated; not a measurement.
{"material": "amorphous B₀.₇Sr₀.₃O₁.₃₅ on 4H-SiC", "family": "amorphous insulators on GaN and silicon carbide", "design": {"channel": "4H-SiC", "host": "B", "guest": "Sr", "share": 0.3, "nitrogen": 0}, "what": "one cell of amorphous B₀.₇Sr₀.₃O₁.₃₅", "formula": "Sr16B36O70", "method": "Quenched from the melt with the learned potential PET-MAD, which also gave the vibrations, and relaxed with its cell in r²SCAN (our DFT code). The gap with vibrations is from one snapshot, so its difference from the gap at rest is noisy. A gap is at Γ. It passes over one filled level for every 20 anions, and up to as many empty ones that are spread over fewer than ten atoms. The optical permittivity is from r²SCAN in VASP.", "check_against_measurements": {"summary": "Barriers for holes were compared with 18 photoemission values from three groups, mostly of simple oxides on GaN. A change of insulator within one group's values was 0.63 eV off, against 1.03 eV for predicting no change, but among the metal oxides alone it was hardly better than predicting no change. Barriers for electrons failed the same check (1.6 eV off, no better than no change), and oxynitrides, the interface's own dipole and the other properties are unchecked.", "properties": {"barrier for holes": {"bar": "missed, with an error in a change of 0.63 eV, where 0.5 was allowed and predicting no change gives 1.03", "least_change_taken_as_resolved": "0.65 eV"}}, "failed": {"barrier for electrons": "an error in a change of 1.63 eV, against a bar of 0.50 and 1.60 for predicting no change"}}, "known_limit": "Against 12 measured cases on GaN and SiC, ten of this method's conduction edges were within about 0.8 eV, as often high as low. MgO's was about 3 eV too low, and that of an oxide of Al and Ti 1.5 eV too high. So a change in the barrier for electrons between insulators was no better than predicting none.", "caveats": ["By our own rule, a cell is partly crystallised if its cations' strongest Bragg peak is over half a perfect crystal's. Glassy ones have 0.15 to 0.4 of it, and some lie between.", "The hybrid's gaps of these glasses can miss those of real films by about 2 eV either way. Silica's is 9.9 eV against a measured 8.9 (Afanas'ev and Stesmans, 2000), and MgO's barriers on GaN are 2.3 eV for holes and 0.1 for electrons, against a measured 1.2 and 2.8 (Supardan and colleagues, 2019)."], "quench_ps": 14.4, "partly_crystallised": false, "density_g_cm3": 2.683, "optical_permittivity_zz": 2.309, "gap_ev": {"r2scan": 4.66, "hse06": 5.733, "dielectric_dependent_pbe0": 8.21, "dielectric_dependent_pbe0_with_vibrations": 7.761}, "cations": {"B": {"anions_around": 2.75, "median_bond_angstrom": 1.362}, "Sr": {"anions_around": 6.812, "median_bond_angstrom": 2.585}}, "largest_force_left_ev_angstrom": 0.359, "structure_from_learned_potential": {"lattice_angstrom": [[12.682, 0.0, 0.0], [0.0, 12.682, 0.0], [0.0, 0.0, 12.682]], "sites_fractional": [["Sr", 0.3416, 0.2675, 0.049], ["O", 0.8462, 0.1312, 0.5633], ["O", 0.2348, 0.417, 0.0972], ["O", 0.5409, 0.5872, 0.4932], ["O", 0.7145, 0.8949, 0.7702], ["O", 0.3364, 0.1936, 0.2284], ["O", 0.5655, 0.1547, 0.5743], ["B", 0.7766, 0.0569, 0.941], ["O", 0.9132, 0.5337, 0.1202], ["Sr", 0.0022, 0.836, 0.5865], ["O", 0.6466, 0.2259, 0.3514], ["O", 0.7929, 0.7965, 0.6315], ["O", 0.7761, 0.4524, 0.3978], ["O", 0.8753, 0.9622, 0.4824], ["B", 0.8575, 0.8289, 0.2344], ["O", 0.4263, 0.3262, 0.4834], ["B", 0.2847, 0.9295, 0.208], ["B", 0.9654, 0.3141, 0.9175], ["Sr", 0.005, 0.6942, 0.0662], ["Sr", 0.856, 0.5941, 0.641], ["O", 0.8845, 0.3026, 0.8415], ["B", 0.7772, 0.5593, 0.394], ["Sr", 0.5078, 0.1199, 0.263], ["B", 0.3945, 0.7458, 0.9042], ["B", 0.1987, 0.5074, 0.1025], ["Sr", 0.6997, 0.8813, 0.4338], ["B", 0.4097, 0.0385, 0.9388], ["O", 0.9201, 0.4133, 0.2774], ["O", 0.8096, 0.1535, 0.287], ["B", 0.1673, 0.669, 0.385], ["B", 0.1856, 0.2615, 0.814], ["B", 0.9791, 0.0255, 0.918], ["O", 0.4778, 0.3671, 0.9286], ["O", 0.4282, 0.4604, 0.7609], ["Sr", 0.1794, 0.9181, 0.9273], ["Sr", 0.5894, 0.7599, 0.7015], ["B", 0.6743, 0.9976, 0.778], ["O", 0.0039, 0.414, 0.9364], ["O", 0.0356, 0.5254, 0.5368], ["O", 0.1584, 0.1805, 0.0776], ["B", 0.5264, 0.1003, 0.4867], ["O", 0.1707, 0.6033, 0.1116], ["B", 0.0458, 0.1599, 0.0429], ["O", 0.2449, 0.7111, 0.3309], ["Sr", 0.6098, 0.2193, 0.9418], ["O", 0.4592, 0.1044, 0.9963], ["B", 0.112, 0.1905, 0.1763], ["O", 0.2357, 0.9007, 0.1264], ["O", 0.5714, 0.0192, 0.4383], ["O", 0.1406, 0.6868, 0.4943], ["B", 0.0233, 0.6963, 0.8325], ["B", 0.262, 0.2104, 0.3006], ["O", 0.604, 0.0272, 0.7035], ["B", 0.8661, 0.3906, 0.3722], ["B", 0.1211, 0.4783, 0.5674], ["O", 0.152, 0.2038, 0.2746], ["O", 0.1037, 0.2747, 0.7596], ["O", 0.8949, 0.317, 0.4362], ["O", 0.5932, 0.2136, 0.7493], ["B", 0.7279, 0.2205, 0.2821], ["O", 0.3594, 0.973, 0.8865], ["O", 0.8432, 0.6127, 0.3274], ["B", 0.0495, 0.6202, 0.4659], ["B", 0.5335, 0.5104, 0.1721], ["O", 0.6604, 0.593, 0.6394], ["O", 0.9922, 0.6994, 0.7314], ["O", 0.471, 0.7368, 0.8432], ["O", 0.0796, 0.0748, 0.5857], ["B", 0.4845, 0.6858, 0.509], ["B", 0.0657, 0.9359, 0.3508], ["Sr", 0.9646, 0.1475, 0.397], ["O", 0.5436, 0.2715, 0.1304], ["O", 0.6079, 0.4433, 0.1806], ["O", 0.0124, 0.5961, 0.8936], ["O", 0.9182, 0.7835, 0.3223], ["Sr", 0.9595, 0.1559, 0.7221], ["O", 0.7238, 0.6178, 0.466], ["O", 0.7205, 0.2955, 0.1956], ["B", 0.6404, 0.5956, 0.5372], ["O", 0.5432, 0.7755, 0.5141], ["B", 0.8533, 0.0253, 0.5637], ["O", 0.7686, 0.8791, 0.2606], ["O", 0.4671, 0.582, 0.1657], ["Sr", 0.3214, 0.7095, 0.1598], ["O", 0.9048, 0.8298, 0.1403], ["O", 0.0622, 0.7723, 0.8955], ["O", 0.1145, 0.8916, 0.425], ["Sr", 0.8694, 0.0295, 0.1556], ["O", 0.022, 0.9928, 0.2831], ["B", 0.452, 0.4116, 0.8433], ["O", 0.0362, 0.0151, 0.8311], ["O", 0.4322, 0.1398, 0.4436], ["B", 0.1524, 0.0107, 0.6074], ["O", 0.2795, 0.2357, 0.4041], ["B", 0.9121, 0.4787, 0.2002], ["O", 0.0851, 0.5992, 0.3587], ["O", 0.8216, 0.3692, 0.6741], ["O", 0.3189, 0.7523, 0.9689], ["O", 0.8968, 0.4847, 0.7994], ["O", 0.2126, 0.9341, 0.6266], ["O", 0.9476, 0.6747, 0.4717], ["O", 0.2033, 0.4366, 0.5957], ["O", 0.702, 0.0614, 0.8582], ["B", 0.9044, 0.6925, 0.3709], ["B", 0.3819, 0.2404, 0.448], ["B", 0.972, 0.4991, 0.8769], ["B", 0.8628, 0.383, 0.7669], ["O", 0.7483, 0.105, 0.0284], ["B", 0.5842, 0.1372, 0.6812], ["O", 0.382, 0.6763, 0.5298], ["O", 0.2665, 0.2467, 0.8696], ["Sr", 0.3905, 0.4785, 0.5771], ["O", 0.006, 0.1804, 0.1538], ["O", 0.8458, 0.9768, 0.6681], ["Sr", 0.7193, 0.276, 0.529], ["Sr", 0.3032, 0.8399, 0.47], ["B", 0.6212, 0.3281, 0.1706], ["O", 0.343, 0.9394, 0.2879], ["O", 0.9978, 0.2249, 0.9633], ["B", 0.7888, 0.8847, 0.6876], ["O", 0.8706, 0.0083, 0.918], ["O", 0.0286, 0.0488, 0.0148]]}, "structure_after_r2scan": {"lattice_angstrom": [[11.145, -0.319, -0.311], [-0.319, 13.149, 0.351], [-0.311, 0.351, 12.321]], "sites_fractional": [["Sr", 0.3414, 0.3061, 0.017], ["O", 0.8218, 0.0906, 0.5607], ["O", 0.3509, 0.4893, 0.0405], ["O", 0.5477, 0.637, 0.4502], ["O", 0.6824, 0.8618, 0.7677], ["O", 0.3359, 0.283, 0.2202], ["O", 0.5302, 0.1564, 0.5867], ["B", 0.7489, 0.0249, 0.9396], ["O", 0.9343, 0.5366, 0.1163], ["Sr", 0.0089, 0.8099, 0.5973], ["O", 0.6168, 0.1683, 0.3586], ["O", 0.7927, 0.7571, 0.6645], ["O", 0.7428, 0.4236, 0.3432], ["O", 0.8966, 0.9451, 0.4865], ["B", 0.7967, 0.8111, 0.2662], ["O", 0.4599, 0.3677, 0.503], ["B", 0.2629, 0.9053, 0.1822], ["B", 0.9494, 0.2991, 0.9231], ["Sr", 0.0549, 0.7034, 0.1288], ["Sr", 0.8552, 0.5785, 0.6505], ["O", 0.8433, 0.3028, 0.8559], ["B", 0.7653, 0.5196, 0.3763], ["Sr", 0.4314, 0.1262, 0.2575], ["B", 0.4583, 0.8063, 0.9839], ["B", 0.3139, 0.5682, 0.0775], ["Sr", 0.6676, 0.9707, 0.4112], ["B", 0.3917, 0.0713, 0.8781], ["O", 0.9276, 0.3931, 0.26], ["O", 0.7933, 0.1016, 0.3003], ["B", 0.2095, 0.6695, 0.3883], ["B", 0.1525, 0.3161, 0.7794], ["B", 0.9789, 0.0147, 0.9214], ["O", 0.5186, 0.3783, 0.8915], ["O", 0.4403, 0.5271, 0.777], ["Sr", 0.1949, 0.8849, 0.9041], ["Sr", 0.5573, 0.6976, 0.7513], ["B", 0.6406, 0.9581, 0.777], ["O", 0.0107, 0.3867, 0.9538], ["O", 0.0249, 0.5024, 0.4832], ["O", 0.1593, 0.1905, 0.0843], ["B", 0.4577, 0.1238, 0.4985], ["O", 0.2792, 0.6472, 0.1173], ["B", 0.0345, 0.1496, 0.0443], ["O", 0.3086, 0.7157, 0.3561], ["Sr", 0.6309, 0.2162, 0.9176], ["O", 0.4202, 0.1535, 0.9228], ["B", 0.0981, 0.2088, 0.176], ["O", 0.1891, 0.8696, 0.1115], ["O", 0.4515, 0.0312, 0.4598], ["O", 0.175, 0.6468, 0.499], ["B", 0.0459, 0.6638, 0.8557], ["B", 0.2539, 0.2929, 0.2918], ["O", 0.5929, 0.0062, 0.685], ["B", 0.8419, 0.3608, 0.3384], ["B", 0.1107, 0.4546, 0.5349], ["O", 0.1347, 0.2496, 0.2729], ["O", 0.047, 0.2987, 0.7391], ["O", 0.8629, 0.2924, 0.417], ["O", 0.6776, 0.1733, 0.7278], ["B", 0.713, 0.1746, 0.2958], ["O", 0.3615, 0.9888, 0.8365], ["O", 0.841, 0.5883, 0.3255], ["B", 0.0606, 0.6117, 0.4443], ["B", 0.6003, 0.4895, 0.1635], ["O", 0.6217, 0.5747, 0.6263], ["O", 0.0244, 0.6709, 0.7467], ["O", 0.4483, 0.7683, 0.8919], ["O", 0.0904, 0.0987, 0.6044], ["B", 0.5062, 0.7301, 0.4916], ["B", 0.0754, 0.9279, 0.3588], ["Sr", 0.9744, 0.1412, 0.4152], ["O", 0.5431, 0.2383, 0.1101], ["O", 0.6337, 0.405, 0.1314], ["O", 0.0546, 0.5639, 0.9127], ["O", 0.7956, 0.7546, 0.3705], ["Sr", 0.9104, 0.1443, 0.7365], ["O", 0.7231, 0.5398, 0.4751], ["O", 0.7244, 0.2625, 0.2214], ["B", 0.6281, 0.5853, 0.5196], ["O", 0.5295, 0.8164, 0.4318], ["B", 0.8565, 0.9936, 0.569], ["O", 0.7041, 0.8732, 0.2466], ["O", 0.5767, 0.5742, 0.1934], ["Sr", 0.4968, 0.7404, 0.2487], ["O", 0.8942, 0.8056, 0.2063], ["O", 0.064, 0.7411, 0.9238], ["O", 0.1165, 0.8557, 0.4185], ["Sr", 0.8644, 0.998, 0.1655], ["O", 0.0491, 0.006, 0.3008], ["B", 0.4744, 0.4508, 0.8349], ["O", 0.0512, 0.0093, 0.8406], ["O", 0.388, 0.1988, 0.4456], ["B", 0.1432, 0.0177, 0.6277], ["O", 0.2778, 0.3381, 0.3901], ["B", 0.928, 0.4677, 0.1879], ["O", 0.1038, 0.6279, 0.3339], ["O", 0.7908, 0.3878, 0.6806], ["O", 0.4614, 0.8429, 0.0762], ["O", 0.8894, 0.4785, 0.8224], ["O", 0.1884, 0.9311, 0.6398], ["O", 0.9571, 0.6703, 0.4652], ["O", 0.1965, 0.4171, 0.5866], ["O", 0.6441, 0.0012, 0.8751], ["B", 0.8663, 0.6759, 0.3843], ["B", 0.3806, 0.3063, 0.4511], ["B", 0.9867, 0.4793, 0.8985], ["B", 0.8374, 0.3874, 0.7801], ["O", 0.7419, 0.0836, 0.0215], ["B", 0.6034, 0.1124, 0.6699], ["O", 0.4424, 0.7225, 0.5824], ["O", 0.2529, 0.3317, 0.8276], ["Sr", 0.3836, 0.5241, 0.576], ["O", 0.9829, 0.1743, 0.1499], ["O", 0.8459, 0.9379, 0.6727], ["Sr", 0.6741, 0.2995, 0.5291], ["Sr", 0.3327, 0.873, 0.4825], ["B", 0.6288, 0.2952, 0.1577], ["O", 0.3344, 0.9434, 0.2538], ["O", 0.9815, 0.204, 0.9509], ["B", 0.7768, 0.8487, 0.6985], ["O", 0.8551, 0.9934, 0.9003], ["O", 0.0217, 0.0418, 0.0256]]}, "run_times": ["r²SCAN and HSE06 on the channel's crystal in our DFT code (8 atoms): 8 s on 16 vCPUs (Intel Xeon).", "melt, quench and vibrations of the glass with PET-MAD, 6 runs (122 atoms): 3,415 to 3,608 s each on 4 vCPUs (AMD EPYC).", "r²SCAN relaxation of the glass in our DFT code, 6 runs (122 atoms): 306 to 1,105 s each on 16 vCPUs (AMD EPYC, Intel Xeon).", "levels of the glass in our DFT code, once with HSE06 and twice with dielectric-dependent PBE0, 6 runs (122 atoms): 267 to 363 s each on 16 vCPUs (AMD EPYC).", "melt and quench of the insulator on the channel with PET-MAD, 10 runs (295 atoms): 872 to 2,196 s each on 16 vCPUs (AMD EPYC, Intel Xeon).", "r²SCAN relaxation of the stack in our DFT code, 10 runs (391 atoms): 268 to 475 s each on 16 vCPUs (AMD EPYC, Intel Xeon)."]}